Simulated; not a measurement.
{"formula": "LiTaO3", "space_group": "P-1", "property": "effective masses", "method": {"name": "r²SCAN without spin–orbit coupling or phonons, as the bare bands' conductivity masses, averaged over each edge's carriers at 300 K", "program": "The DFT code and BoltzTraP2 26.3.1"}, "notes": ["A carrier's mass is the harmonic mean over directions.", "The distance to the next band is the least at one k-point, among the states within 0.1 eV of the edge.", "Coordinates of k are in the reciprocal axes of the conventional cell.", "The remaining notes are on the crystal's structure and ground state.", "In a wide-gap oxide of Ti, V, Nb, Ta, Mo or W, the gap in r²SCAN is typically 0 to 15% below the measured edge of absorption, by our tests."], "caution": "Some of these results are doubtful; see the notes after them.", "structure": {"cell": {"a": 5.082, "b": 5.159, "c": 5.316, "alpha": 77.25, "beta": 64.97, "gamma": 79.41}, "sites": [["Li", "2i", 0.2043, 0.4563, 0.1637], ["Ta", "2i", 0.3287, 0.0209, 0.8138], ["O", "2i", 0.0268, 0.7714, 0.9433], ["O", "2i", 0.3308, 0.1974, 0.4553], ["O", "2i", 0.4552, 0.7588, 0.1064]], "relaxed_in": "r²SCAN", "starting_structure": "a calculated one from the Alexandria database"}, "values": {"electron_mass_mₑ": 4.9, "electron_masses_by_direction_mₑ": {"at 17° from the normal to the ab plane": 2.8, "at 7° from [110]": 5.2, "at 17° from [1−10]": 16}, "electron_density_of_states_mass_mₑ": 10, "effective_density_of_conduction_states_at_300_K_per_cm3": 8.3e+20, "conduction_bottom_at": "near k = (−0.18, 0.1, 0.35)", "distance_to_the_next_conduction_band_eV": 0.32, "hole_mass_mₑ": 2.0, "hole_masses_by_direction_mₑ": {"at 12° from b": 0.99, "at 23° from a": 2.3, "normal to the ab plane": 12}, "hole_density_of_states_mass_mₑ": 5.0, "effective_density_of_valence_states_at_300_K_per_cm3": 2.8e+20, "valence_top_at": "near k = (0.23, 0.05, 0.33)", "distance_to_the_next_valence_band_eV": 0.11}, "ground_state": {"method": "r²SCAN", "program": "dft", "energy_above_hull_meV_per_atom": 63, "magnetic_order": "none"}, "notes_on_the_results": {"notes": ["The remaining notes are on the crystal's structure and ground state.", "The crystal lies 63 meV per atom above another structure of this formula, a measured one (COD 2101846) in space group R3c."], "on_the_method": {"known_error": "We have no test on bands as narrow as its electrons', whose masses depend strongly on the functional, and whose real carriers often hop as small polarons, while in our tests the holes' masses of nine semiconductors were 13% off HSE06's."}}, "run_times": {"this_property": ["r²SCAN single point with band energies, 5 runs (10 atoms, 80 k-points): from 8 s (bands at 226 k-points) to 11 s (bands at 320 k-points) on 16 vCPUs (AMD EPYC), summing to 45 s.", "r²SCAN single point with band energies (10 atoms, 80 k-points, bands at 2 k-points): 9 s on 4 vCPUs (AMD EPYC).", "BoltzTraP2, band interpolation and Boltzmann transport (10 atoms, 6 bands, 747 irreducible k-points): 26 s on 4 vCPUs (AMD EPYC).", "Together these used 14 vCPU-minutes."]}}